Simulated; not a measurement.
{"formula": "Ca5V3O13", "space_group": "P6_3/m", "property": "relaxed structure and formation energy", "method": {"name": "r²SCAN", "program": "dft", "known_error": "On oxides and halides in our tests, it missed measured formation enthalpies by 0.07 eV per atom and volumes by 1% on average. Its competing phases and elements may have used one too. Put on one zero, their energies agreed within 0.13 meV per atom in nine of ten, but about one magnetic run in fifty ended in another state."}, "notes": ["The hull is built from a list of measured and predicted phases of these elements, in the same method. Most of those were relaxed by a learned potential and then loosely by DFT, which in a few left the potential's cell as it was.", "In our tests the cohesive energies of 22 transition metals missed by 0.4 eV per atom on average, and a compound carries its elements' errors in proportion.", "A label such as Ca1 counts that element's sites, in the structure's order.", "The formation energy is relative to fcc Ca, bcc V and O₂ molecules.", "Our list of phases has no other structure of this formula, so none was compared.", "Where the moments lie on non-metals, the gap in r²SCAN can be far narrower than a hybrid functional's.", "r²SCAN can choose the wrong magnetic order, or give one to a crystal that really has none."], "structure": {"cell": {"a": 9.872, "c": 6.879}, "sites": [["Ca", "4f", "1/3", "2/3", 0.0027], ["Ca", "6h", 0.2534, 0.0135, 0.25], ["V", "6h", 0.4037, 0.3733, 0.25], ["O", "2a", 0, 0, 0.25], ["O", "6h", 0.1649, 0.6642, 0.25], ["O", "6h", 0.5313, 0.1369, 0.25], ["O", "12i", 0.0884, 0.3396, 0.5545]], "relaxed_in": "r²SCAN", "before_relaxation": {"source": "a calculated one from the Materials Project", "space_group": "P6_3", "cell": {"a": 10.015, "c": 6.956}, "sites": [["Ca", "2b", "1/3", "2/3", 0], ["Ca", "2b", "1/3", "2/3", 0.4946], ["Ca", "6c", 0.0144, 0.252, 0.7472], ["V", "6c", 0.029, 0.6273, 0.7481], ["O", "2a", 0, 0, 0.2481], ["O", "6c", 0.0839, 0.7528, 0.554], ["O", "6c", 0.0913, 0.7483, 0.9465], ["O", "6c", 0.1362, 0.5315, 0.7424], ["O", "6c", 0.1675, 0.5003, 0.2501]]}}, "values": {"formation_energy_eV_per_atom": -3.019, "energy_above_hull_meV_per_atom": 9, "cohesive_energy_eV_per_atom": 5.94, "band_gap_eV": 1.92, "gap_is_direct": false, "least_direct_gap_eV": 1.93, "density_g_per_cm3": 3.21, "volume_Å3_per_atom": 13.82, "magnetic_order": "antiferromagnetic", "kind_of_order_is_decided_in_this_method": true, "net_moment_μB_per_formula_unit": 0.0, "dimensions_of_bonding": 3, "is_polar": false, "nearest_neighbours_Å": {"V–O": 1.7, "Ca–O": 2.32}, "neighbours": {"Ca1": "9 O (3 at 2.37, 3 at 2.44 and 3 at 2.94 Å)", "Ca2": "7 O (6 at 2.32 to 2.46 and 1 at 3.10 Å) and 1 V at 3.09 Å [distorted CaO₇ pentagonal bipyramid; 3 more O at 3.64 to 3.69 Å]", "V": "4 O (3 at 1.70 and 1 at 1.73 Å) [VO₄ tetrahedron, angles 104 to 112°]", "O1": "3 Ca at 2.44 Å", "O2 and O4": "1 V at 1.70 Å and 3 Ca (2 at 2.32 to 2.46 and 1 at 2.94 to 3.10 Å)", "O3": "1 V at 1.73 Å and 3 Ca (1 at 2.38 and 2 at 2.44 Å)"}, "shortest_distances_of_other_pairs_Å": {"Ca–Ca": 3.4}, "lowest_mixture_of_other_formulas": [{"formula": "Ca10V6O25", "space_group": "P-6", "share_of_atoms": 0.651, "formation_energy_eV_per_atom": -3.093, "structure_is_from": "the Materials Project"}, {"formula": "Ca5V3O12(O2)", "space_group": "P6_3/m", "share_of_atoms": 0.349, "formation_energy_eV_per_atom": -2.906, "structure_is_by_analogy": true}], "energy_above_that_mixture_meV_per_atom": 9}, "notes_on_the_results": {"notes": ["DFT reaches this structure both by itself and after a learned potential has taken the relaxation's first steps. No distortion of lower symmetry was looked for, except any that an order of spins or orbitals brings, so the crystal may be unstable against one.", "The crystal's relaxation began in space group P6_3 with 42 atoms in the primitive cell, and ended within 0.03 Å of the higher symmetry of space group P6_3/m.", "Through its 9 O, Ca1 shares faces with 2 Ca, edges with 6 Ca and 3 V, and corners with 3 V. Through its 7 O, Ca2 shares edges with 4 Ca and 1 V, and corners with 6 Ca and 4 V. Through its 4 O, V shares edges with 3 Ca, and corners with 6 Ca.", "The relaxed crystal is itself among the listed phases, one from the Materials Project, and the Materials Project or the COD lists a sample in that entry's space group, which needn't be the relaxed crystal's. But such lists sometimes leave out a sample's hydrogen, and with so much oxygen that one may really be a hydrate or a hydroxide, so this crystal needn't have been made.", "The band gap is indirect, from H to A. The least direct gap lies at H."]}, "run_times": {"relaxation_and_ground_state": ["The learned potential PET-OMat, first guess at the structure, which DFT may not use (42 atoms): 18 s on 4 vCPUs (AMD EPYC).", "r²SCAN single point, 3 runs (spin-polarised): from 20 s (42 atoms, 36 k-points) to 24 s (84 atoms, 2×2×2 k-mesh, light settings) on 16 vCPUs, summing to 65 s.", "r²SCAN single point, 6 runs (light settings): from 10 s (42 atoms, 12 k-points) to 90 s (84 atoms, 6 k-points, spin-polarised) on 4 vCPUs, summing to 3.6 min.", "r²SCAN single point (84 atoms, 8 k-points, spin-polarised, light settings): 4 s on one H100 GPU.", "r²SCAN relaxation, 2 runs (42 atoms, spin-polarised): 4 s (96 k-points, 2 steps) and 7 s (45 k-points, 8 steps) on one H100 GPU.", "r²SCAN relaxation (42 atoms, 12 k-points, spin-polarised, 6 steps): 46 s on 4 vCPUs (Intel Xeon 6975P-C).", "r²SCAN relaxation, 2 runs (42 atoms, spin-polarised): 56 s (36 k-points, 7 steps) and 89 s (96 k-points, 2 steps) on 16 vCPUs.", "r²SCAN single point with band energies, 2 runs (42 atoms, 96 k-points, spin-polarised): 53 s (bands at 27 k-points) and 70 s (bands at 48 k-points) on 16 vCPUs (AMD EPYC).", "Together these used 1.8 vCPU-hours and 15 s of an H100."]}}